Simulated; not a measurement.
{"material": "Ru(0001) on NbN(001) (rock salt structure)", "family": "metal films on conducting carbides and nitrides", "design": {"metal": "Ru(0001)", "substrate": "NbN(001)"}, "interface": "Ru(0001) on NbN(001) (rock salt structure)", "metal_structure": "hcp", "model": "A clean film on a clean face, at 0 K. It is strained to a common cell with at least six of its atoms to a layer, and never to a smaller one or a multiple of that, even where the two lattices match, so it usually meets the face at many different sites. The work of adhesion is the work to part them, or twice the metal's surface energy if that is less. The contact angle follows from it by the Young–Dupré equation.", "method": "r²SCAN+rVV10 with PAW at 450 eV, in the DFT code. The learned potential PET-MAD searched for the face's reconstruction and the film's placing, and DFT relaxed the lowest that it found, with the ceramic's lower half held and the film's outer layers rigid. There is no dipole correction. Each material's crystal and surface energy, and an insulator's band edges, were calculated once beforehand, and aren't among this design's timed runs.", "check_against_measurements": {"summary": "The work of adhesion was compared with published wetting, mostly read at second hand (Samsonov 1980, Xiao 1996, Nicholas 1998, Frage 2002, and others). Nearly all is of liquid drops, whose works were divided by 0.78, the median ratio of the liquids' measured tensions to the calculated surface energies. Only six pairs on these crystals were scored, too few for a verdict. Changes between Ag, Cu, Co and Ni on TiN were 0.89 J/m² off, against 1.68 for predicting none. The one change of substrate was 2.7 J/m² off, against a single doubtful angle for Co on ZrN, so the least change is supported only for a change of metal. On TiN and TiC, Ag, Cu, Co and Sn came out 0.5 to 1.2 J/m² too high. Pairs that reacted in the laboratory or were disputed were left out, though some are allowed here, such as Co on TiC. The angle was not scored, and the height is unchecked. Those six are all on the rock salt structure. Two that were found later, Cu on Mo₂C and Ag on Ti₂SnC, were missed by 0.1 and 0.2 J/m². The second was calculated to wet fully, so its value is just twice silver's surface energy. The other structures are unchecked, as are films of Sb, Bi and compounds.", "properties": {"work of adhesion": {"bar": "missed, with an error in a change of 1.30 J/m² where at most 0.45 was allowed, on 4 independent changes where 8 were needed", "least_change_taken_as_resolved": "1.5 J/m²"}}}, "work_of_adhesion_J_per_m2": 3.44, "work_to_part_J_per_m2": 3.44, "work_to_part_before_sides_relax_J_per_m2": 6.14, "work_to_part_by_PET_MAD_J_per_m2": 2.6, "given_back_as_sides_relax_J_per_m2": {"film": 0.34, "ceramic": 2.36}, "contact_angle_degrees": 87, "metal_surface_energy_J_per_m2": 3.24, "ceramic_surface_energy_mean_of_both_faces_J_per_m2": 1.52, "first_layer_above_highest_ceramic_atom_angstrom": 2.17, "first_layer_to_nearest_ceramic_atom": {"Ru–N": {"least_angstrom": 2.2, "mean_angstrom": 2.96, "film_atoms": 15, "film_atoms_near_the_least": 3, "near_means_within_angstrom": 0.35}, "Ru–Nb": {"least_angstrom": 2.42, "mean_angstrom": 2.59, "film_atoms": 15, "film_atoms_near_the_least": 13, "near_means_within_angstrom": 0.35}}, "in_the_top_angstrom_of_a_cell_of_the_bare_face": "1 N and 1 Nb", "area_angstrom2": 96.9, "film_principal_strains": [0.0331, -0.0059], "angle_as_laid_between_film_shortest_in_plane_bond_and_face_shortest_repeat_degrees": 4.4, "k_mesh": [3, 3, 1], "structure_relaxed_by_PET_MAD": {"cell_angstrom": [[3.113, 9.34, 0.0], [-9.34, 3.113, 0.0], [0.0, 0.0, 26.753]], "elements": ["N", "N", "N", "N", "N", "N", "N", "N", "N", "N", "Nb", "Nb", "Nb", "Nb", "Nb", "Nb", "Nb", "Nb", "Nb", "Nb", "N", "N", "N", "N", "N", "N", "N", "N", "N", "N", "Nb", "Nb", "Nb", "Nb", "Nb", "Nb", "Nb", "Nb", "Nb", "Nb", "N", "N", "N", "N", "N", "N", "N", "N", "N", "N", "Nb", "Nb", "Nb", "Nb", "Nb", "Nb", "Nb", "Nb", "Nb", "Nb", "N", "N", "N", "N", "N", "N", "N", "N", "N", "N", "Nb", "Nb", "Nb", "Nb", "Nb", "Nb", "Nb", "Nb", "Nb", "Nb", "Ru", "Ru", "Ru", "Ru", "Ru", "Ru", "Ru", "Ru", "Ru", "Ru", "Ru", "Ru", "Ru", "Ru", "Ru", "Ru", "Ru", "Ru", "Ru", "Ru", "Ru", "Ru", "Ru", "Ru", "Ru", "Ru", "Ru", "Ru", "Ru", "Ru", "Ru", "Ru", "Ru", "Ru", "Ru", "Ru", "Ru", "Ru", "Ru", "Ru", "Ru", "Ru", "Ru", "Ru", "Ru", "Ru", "Ru", "Ru", "Ru", "Ru", "Ru", "Ru", "Ru", "Ru", "Ru", "Ru", "Ru", "Ru", "Ru", "Ru"], "positions_angstrom": [[-4.687, 4.677, 5.5], [-4.687, 7.791, 5.5], [-4.687, 10.904, 5.5], [-1.573, 4.677, 5.5], [-1.573, 7.791, 5.5], [-4.687, 1.564, 5.5], [-7.8, 4.677, 5.5], [1.54, 4.677, 5.5], [1.54, 7.791, 5.5], [-1.574, 1.564, 5.5], [-6.245, 3.12, 5.794], [-6.245, 6.233, 5.794], [-6.245, 9.346, 5.794], [-3.132, 3.12, 5.794], [-3.132, 6.233, 5.794], [-3.132, 9.346, 5.794], [-0.018, 0.006, 5.794], [-0.018, 3.12, 5.794], [-0.018, 6.233, 5.794], [-0.018, 9.346, 5.794], [-6.227, 3.114, 7.846], [-6.227, 6.227, 7.846], [-6.227, 9.34, 7.846], [-3.113, 3.114, 7.846], [-3.113, 6.227, 7.846], [-3.114, 9.34, 7.846], [-0.0, 0.0, 7.846], [-0.0, 3.114, 7.846], [-0.0, 6.227, 7.846], [-0.0, 9.34, 7.846], [-4.67, 4.67, 7.847], [-4.67, 7.784, 7.847], [-4.67, 10.897, 7.847], [-1.557, 4.67, 7.847], [-1.557, 7.784, 7.847], [-4.67, 1.557, 7.847], [-7.784, 4.67, 7.847], [1.557, 4.67, 7.847], [1.557, 7.784, 7.847], [-1.557, 1.557, 7.847], [-4.734, 4.62, 10.107], [-4.622, 7.829, 10.148], [-4.714, 10.823, 10.149], [-1.518, 4.735, 10.131], [-1.614, 7.726, 10.178], [-4.61, 1.592, 10.131], [-7.743, 4.725, 10.095], [1.478, 4.627, 10.141], [1.625, 7.821, 10.153], [-1.6, 1.492, 10.104], [-6.275, 3.048, 10.05], [-6.203, 6.285, 10.03], [-6.292, 9.257, 10.017], [-3.056, 3.17, 10.042], [-3.186, 6.154, 10.031], [-3.043, 9.394, 10.028], [0.091, 0.06, 10.023], [-0.094, 3.067, 10.043], [0.05, 6.298, 10.032], [-0.051, 9.27, 10.04], [-6.226, 3.09, 12.119], [-6.27, 6.237, 12.11], [-6.246, 9.288, 12.263], [-3.112, 3.121, 12.133], [-3.19, 6.206, 12.143], [-3.067, 9.352, 12.295], [-9.276, 3.13, 12.104], [-0.053, 3.101, 12.123], [-0.015, 6.218, 12.308], [0.046, 9.315, 12.145], [-4.782, 4.685, 12.708], [-4.686, 7.734, 12.577], [-4.642, 10.895, 12.59], [-1.716, 4.683, 12.684], [-1.537, 7.756, 12.645], [-4.544, 1.543, 12.667], [-7.784, 4.682, 12.725], [-7.869, 7.739, 12.621], [1.62, 7.819, 12.565], [-1.475, 1.53, 12.686], [-7.465, 11.886, 14.928], [-8.715, 14.297, 14.959], [-11.391, 14.607, 14.954], [-14.089, 14.812, 14.938], [-7.23, 16.565, 14.961], [-9.919, 16.819, 14.97], [-12.636, 17.015, 14.972], [-6.014, 14.067, 14.971], [-5.858, 18.954, 14.535], [-8.506, 19.085, 14.888], [-11.189, 19.287, 14.912], [-4.543, 16.329, 14.929], [-7.036, 21.452, 14.9], [-9.674, 21.606, 14.481], [-12.443, 21.85, 14.47], [-6.054, 12.529, 17.045], [-7.29, 15.015, 17.058], [-9.99, 15.241, 17.055], [-12.694, 15.444, 17.057], [-5.812, 17.338, 16.996], [-8.496, 17.5, 17.039], [-11.207, 17.714, 17.051], [-13.924, 17.916, 17.062], [-4.385, 19.536, 16.872], [-7.065, 19.77, 16.926], [-9.791, 20.05, 16.953], [-12.476, 20.257, 16.969], [-8.746, 12.737, 17.028], [-11.473, 12.931, 16.951], [-11.029, 22.448, 16.876], [-7.441, 11.83, 19.125], [-8.686, 14.321, 19.125], [-11.385, 14.528, 19.125], [-14.083, 14.736, 19.125], [-7.234, 16.604, 19.125], [-9.932, 16.811, 19.125], [-12.63, 17.019, 19.125], [-5.988, 14.113, 19.125], [-5.781, 18.887, 19.125], [-8.479, 19.095, 19.125], [-11.177, 19.302, 19.125], [-4.535, 16.396, 19.125], [-7.026, 21.378, 19.125], [-9.724, 21.585, 19.125], [-12.423, 21.793, 19.125], [-6.057, 12.522, 21.253], [-7.303, 15.012, 21.253], [-10.001, 15.22, 21.253], [-12.699, 15.428, 21.253], [-5.85, 17.296, 21.253], [-8.548, 17.503, 21.253], [-11.246, 17.711, 21.253], [-13.945, 17.918, 21.253], [-4.397, 19.579, 21.253], [-7.095, 19.786, 21.253], [-9.794, 19.994, 21.253], [-12.492, 20.202, 21.253], [-8.756, 12.729, 21.253], [-11.454, 12.937, 21.253], [-11.039, 22.485, 21.253]]}, "structure_relaxed_by_DFT": {"cell_angstrom": [[3.113, 9.34, 0.0], [-9.34, 3.113, 0.0], [0.0, 0.0, 26.753]], "elements": ["N", "N", "N", "N", "N", "N", "N", "N", "N", "N", "Nb", "Nb", "Nb", "Nb", "Nb", "Nb", "Nb", "Nb", "Nb", "Nb", "N", "N", "N", "N", "N", "N", "N", "N", "N", "N", "Nb", "Nb", "Nb", "Nb", "Nb", "Nb", "Nb", "Nb", "Nb", "Nb", "N", "N", "N", "N", "N", "N", "N", "N", "N", "N", "Nb", "Nb", "Nb", "Nb", "Nb", "Nb", "Nb", "Nb", "Nb", "Nb", "N", "N", "N", "N", "N", "N", "N", "N", "N", "N", "Nb", "Nb", "Nb", "Nb", "Nb", "Nb", "Nb", "Nb", "Nb", "Nb", "Ru", "Ru", "Ru", "Ru", "Ru", "Ru", "Ru", "Ru", "Ru", "Ru", "Ru", "Ru", "Ru", "Ru", "Ru", "Ru", "Ru", "Ru", "Ru", "Ru", "Ru", "Ru", "Ru", "Ru", "Ru", "Ru", "Ru", "Ru", "Ru", "Ru", "Ru", "Ru", "Ru", "Ru", "Ru", "Ru", "Ru", "Ru", "Ru", "Ru", "Ru", "Ru", "Ru", "Ru", "Ru", "Ru", "Ru", "Ru", "Ru", "Ru", "Ru", "Ru", "Ru", "Ru", "Ru", "Ru", "Ru", "Ru", "Ru", "Ru"], "positions_angstrom": [[-4.687, 4.677, 5.5], [-4.687, 7.791, 5.5], [-4.687, 10.904, 5.5], [-1.573, 4.677, 5.5], [-1.573, 7.791, 5.5], [-4.687, 1.564, 5.5], [-7.8, 4.677, 5.5], [1.54, 4.677, 5.5], [1.54, 7.791, 5.5], [-1.574, 1.564, 5.5], [-6.245, 3.12, 5.794], [-6.245, 6.233, 5.794], [-6.245, 9.346, 5.794], [-3.132, 3.12, 5.794], [-3.132, 6.233, 5.794], [-3.132, 9.346, 5.794], [-0.018, 0.006, 5.794], [-0.018, 3.12, 5.794], [-0.018, 6.233, 5.794], [-0.018, 9.346, 5.794], [-6.227, 3.114, 7.846], [-6.227, 6.227, 7.846], [-6.227, 9.34, 7.846], [-3.113, 3.114, 7.846], [-3.113, 6.227, 7.846], [-3.114, 9.34, 7.846], [0.0, 0.0, 7.846], [0.0, 3.114, 7.846], [0.0, 6.227, 7.846], [0.0, 9.34, 7.846], [-4.67, 4.67, 7.847], [-4.67, 7.784, 7.847], [-4.67, 10.897, 7.847], [-1.557, 4.67, 7.847], [-1.557, 7.784, 7.847], [-4.67, 1.557, 7.847], [-7.784, 4.67, 7.847], [1.557, 4.67, 7.847], [1.557, 7.784, 7.847], [-1.557, 1.557, 7.847], [-4.739, 4.667, 10.086], [-4.567, 7.792, 10.147], [-4.685, 10.787, 10.146], [-1.528, 4.768, 10.138], [-1.666, 7.779, 10.173], [-4.626, 1.573, 10.101], [-7.793, 4.774, 10.088], [1.413, 4.707, 10.124], [1.685, 7.771, 10.132], [-1.552, 1.475, 10.089], [-6.327, 3.094, 10.018], [-6.258, 6.393, 10.017], [-6.223, 9.161, 10.028], [-3.041, 3.156, 10.012], [-3.16, 6.13, 10.018], [-3.055, 9.395, 10.039], [0.166, -0.014, 10.016], [-0.158, 3.141, 10.027], [-0.022, 6.431, 10.045], [-0.003, 9.207, 10.012], [-6.224, 3.106, 12.056], [-6.287, 6.233, 12.059], [-6.218, 9.31, 12.287], [-3.122, 3.125, 12.067], [-3.196, 6.2, 12.088], [-3.079, 9.362, 12.275], [-9.266, 3.118, 12.064], [-0.057, 3.112, 12.075], [-0.029, 6.23, 12.265], [0.077, 9.332, 12.072], [-4.783, 4.684, 12.611], [-4.653, 7.746, 12.531], [-4.612, 10.895, 12.544], [-1.718, 4.692, 12.613], [-1.54, 7.788, 12.574], [-4.525, 1.531, 12.584], [-7.788, 4.678, 12.628], [-7.882, 7.764, 12.53], [1.606, 7.81, 12.499], [-1.468, 1.505, 12.599], [-7.481, 11.988, 14.844], [-8.737, 14.344, 14.872], [-11.405, 14.659, 14.854], [-14.112, 14.912, 14.851], [-7.252, 16.662, 14.88], [-9.942, 16.912, 14.896], [-12.652, 17.084, 14.896], [-6.03, 14.137, 14.891], [-5.861, 19.001, 14.547], [-8.506, 19.146, 14.833], [-11.211, 19.308, 14.84], [-4.553, 16.382, 14.831], [-7.067, 21.516, 14.839], [-9.698, 21.661, 14.584], [-12.451, 21.89, 14.484], [-6.077, 12.582, 16.975], [-7.312, 15.089, 16.984], [-10.017, 15.298, 16.977], [-12.715, 15.488, 16.981], [-5.826, 17.385, 16.933], [-8.52, 17.564, 16.978], [-11.234, 17.777, 16.989], [-13.948, 17.987, 16.991], [-4.407, 19.63, 16.842], [-7.087, 19.849, 16.889], [-9.807, 20.097, 16.887], [-12.496, 20.313, 16.895], [-8.772, 12.79, 16.955], [-11.49, 13.012, 16.91], [-11.06, 22.544, 16.85], [-7.458, 11.891, 19.02], [-8.704, 14.382, 19.02], [-11.402, 14.59, 19.02], [-14.1, 14.797, 19.02], [-7.251, 16.665, 19.02], [-9.949, 16.873, 19.02], [-12.647, 17.08, 19.02], [-6.005, 14.174, 19.02], [-5.798, 18.948, 19.02], [-8.496, 19.156, 19.02], [-11.194, 19.364, 19.02], [-4.552, 16.458, 19.02], [-7.043, 21.439, 19.02], [-9.742, 21.647, 19.02], [-12.44, 21.854, 19.02], [-6.075, 12.583, 21.148], [-7.32, 15.074, 21.148], [-10.018, 15.282, 21.148], [-12.717, 15.489, 21.148], [-5.867, 17.357, 21.148], [-8.565, 17.565, 21.148], [-11.264, 17.772, 21.148], [-13.962, 17.98, 21.148], [-4.414, 19.64, 21.148], [-7.112, 19.848, 21.148], [-9.811, 20.056, 21.148], [-12.509, 20.263, 21.148], [-8.773, 12.791, 21.148], [-11.471, 12.998, 21.148], [-11.056, 22.546, 21.148]]}, "notes_on_the_results": {"warnings": ["The ceramic's top, from which the height is taken, is at its highest Nb, and 0.22 Å above the bare face's. Of the atoms in its outer 1 Å, 10 of 10 Nb have risen by 0.39 to 0.52 Å and 10 of 10 N have sunk by 0.11 to 0.34 Å.", "The ceramic itself would cleave for less than the work of adhesion, at 3.03 J/m²."]}, "run_times": ["search of a film's placings with PET-MAD (140 atoms): 141 s on 16 vCPUs (AMD EPYC).", "r²SCAN+rVV10 relaxation of a slab, 6 runs (60 to 140 atoms): 65 to 833 s each on 16 vCPUs (AMD EPYC, Intel Xeon)."]}